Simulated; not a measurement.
{"formula": "Y2SiO5", "space_group": "C2/c", "property": "core-level shift in X-ray photoemission", "of": {"line": "O 1s", "reference": "IrO₂, in space group 136"}, "method": {"name": "r²SCAN without spin–orbit coupling, with a core electron taken out of one atom in a supercell of 96 atoms, and the valence electrons relaxed (ΔSCF). Our own script subtracts the reference crystal's result", "program": "VASP 6.6.1, with our DFT code and pydefect 0.10.1 for a charged supercell's images", "known_error": "In our tests on 16 lines of oxides with a gap, 11 shifts were 0.4 to 1.5 eV above the measured ones, by 1.1 on average, and the others, which were Ti's and those of the narrow-gap Bi₂O₂Se, were up to 0.8 below them."}, "notes": ["The hole leaves the supercell charged. The screening part includes a correction of +0.57 eV for its periodic images, with the electrons' permittivity of 3.3 to 3.4 that our DFT code gives in r²SCAN.", "Counted from the valence band's top, as the known error's measurements of such crystals are too, a shift tells as much of that top as of the atom's charge. Counted from the Fermi level, as most spectra are, the line would lie higher by up to that top's real distance from the conduction band. The top is r²SCAN's, whose error differs between kinds of state, so a small shift between two crystals with unlike tops may be the functional's.", "The sites of O are numbered as the structure lists them, and a value without a site is the mean over its atoms.", "A positive shift is a higher binding energy than the reference's. The initial-state part is from the level's depth in the ground state, and the screening part is positive where the hole is screened less well than in the reference. Satellites, vibrations and surfaces are left out.", "The level's depth is from the crystal's own cell, and the screening part from two runs of the supercell with the same settings, with the hole and without. There the hole's atom is a species of its own, and the others may have softer PAW files.", "The reference was calculated at its measured structure.", "The remaining notes are on the crystal's structure and ground state.", "The gap in r²SCAN is typically 20 to 30% too narrow, by our tests."], "structure": {"cell": {"a": 14.434, "b": 6.736, "c": 10.424, "beta": 122.21}, "sites": [["Y", "8f", 0.0366, 0.2446, 0.4652], ["Y", "8f", 0.1415, 0.1237, 0.8351], ["Si", "8f", 0.1814, 0.4094, 0.3076], ["O", "8f", 0.0179, 0.0955, 0.8976], ["O", "8f", 0.0896, 0.4984, 0.1419], ["O", "8f", 0.1191, 0.2131, 0.3203], ["O", "8f", 0.2037, 0.1465, 0.6752], ["O", "8f", 0.2005, 0.4322, 0.9375]], "relaxed_in": "r²SCAN", "starting_structure": "a measured one from the Crystallography Open Database"}, "values": {"binding_energy_from_the_valence_band_top_eV": 528.27, "binding_energy_shift_eV": -1.73, "initial_state_part_eV": -4.01, "screening_part_eV": 2.28, "binding_energy_from_the_valence_band_top_by_site_eV": {"O1": 527.33, "O2": 528.32, "O3": 528.7, "O4": 528.44, "O5": 528.54}, "binding_energy_shift_by_site_eV": {"O1": -2.67, "O2": -1.68, "O3": -1.3, "O4": -1.56, "O5": -1.46}, "initial_state_part_by_site_eV": {"O1": -4.54, "O2": -4.03, "O3": -3.65, "O4": -3.97, "O5": -3.87}, "screening_part_by_site_eV": {"O1": 1.86, "O2": 2.35, "O3": 2.36, "O4": 2.41, "O5": 2.41}, "counted_from": "the valence band's top", "reference_counted_from": "the Fermi level"}, "ground_state": {"method": "r²SCAN", "program": "our DFT code", "energy_above_hull_meV_per_atom": 0, "magnetic_order": "none"}, "run_times": {"this_property": ["Our DFT code, r²SCAN DFPT permittivity and Born charges with their ground state (32 atoms, 30 k-points): 5.3 min on 16 vCPUs (AMD EPYC).", "pydefect, image-charge correction: 2 s on 4 vCPUs (AMD EPYC).", "Its runs, timed or not, include those on its reference."]}}